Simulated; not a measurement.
{"title": "On ZnF₂(110), one Zn atom takes 1 C₂H₅ in exchange for the surface's halide", "sort": "ligand exchange", "process": "A model of a step in thermal atomic layer etching. Materials and reagents are varied systematically, so this pair needn't be a known or workable etch.", "surface": "ZnF₂(110). The reacting atom is one of the top Zn atoms, chosen for its low coordination. It starts with 5 F as neighbours, of which no F is terminal.", "notation": "Each energy is that of its equation's right side less the left, so it's negative where energy is released. What isn't in square brackets is a gas.", "series": [{"series": "On fluorides and fluorinated surfaces, a metal atom takes 1 C₂H₅ in exchange for the surface's halide", "what_changes": "the surface", "here": "ZnF₂(110)"}, {"series": "On the (110) face of a rutile difluoride, a metal atom takes 1 C₂H₅ in exchange for the surface's halide", "what_changes": "the compound", "here": "ZnF₂"}, {"series": "On ZnF₂(110), one Zn atom takes 1 of an anionic ligand in exchange for the surface's halide", "what_changes": "the ligand", "here": "C₂H₅"}, {"series": "On ZnF₂(110), one Zn atom takes one C₂H₅ after another", "what_changes": "their number", "here": 1}], "method": {"slab": "The slab was cut from the crystal, at r²SCAN+rVV10's lattice, as a stoichiometric and nonpolar one whose ending the learned potential PET-MAD chose. Both its sides were relaxed in r²SCAN+rVV10 before its lowest atoms were held. For this record DFT relaxed all but the 40 held atoms of the slab's 144 (Zn₄₈F₉₆), in a periodic cell of 13.24 by 14.13 Å at 62° (1.65 nm²) that is 30 Å high.", "dft": "Plane-wave PAW DFT in our DFT code, with a cutoff of 570 eV (around which the plane waves fade out), the Γ point alone, Gaussian smearing of 0.02 eV and a dipole correction. Each gas is one molecule in a box, at the same cutoff. Structures were converged on r²SCAN+rVV10's own forces, to 0.03 eV/Å unless a doubt says otherwise, by our optimiser, in which a learned potential only chooses the next point. Each energy is then a single point with a search for lower electronic states, magnetic ones included. The values in HSE06-D3(BJ), rev-vdW-DF2, RPBE and ωB97M-V are such single points on r²SCAN+rVV10's structures, and not those methods' own minima or saddles. RPBE has no dispersion term, so can put a state that dispersion binds, as it does a large adsorbed molecule, far too high.", "search": "Each changed surface was searched with the potential PET-MAD-S 1.6, learned from r²SCAN without spin, with D3(BJ) added, in 144 to 624 relaxations from random starts, short hot dynamics, ligands placed anew and hops of anions. Only forms in which every ligand is whole and bonded to the reacting atom, and no other metal atom has moved by over 1.6 Å, were counted. Those counts include a deeper search, from new starts and with more moves of anions, for the surface without its Zn atom and 2 F. The vacancy was also searched without the limit on moves. Molecules' shapes and spins were searched with the learned potential OrbMol-v2. DFT relaxed the lowest one or few of each, and its own lowest is given. A lower form may exist.", "crystal": "The bulk crystal is ZnF₂ in the space group P4_2/mnm, relaxed in r²SCAN+rVV10, with a 5×5×7 mesh of k-points."}, "known_errors": ["This sort missed our check against the temperatures at which chlorosilanes and TiCl₄ begin to etch fluoride powders, which tests only an order. Over 17 cases, the energy of an atom's whole removal from one flat face in r²SCAN+rVV10 put 28 of 38 like pairs (74%) in the measured order, where the mark was 75% and chance gives 50%. Those cases rest on seven slabs, and no other ligand or sort of surface was tested.", "A search with twice the effort and another seed led DFT to a form of one of the changed surfaces over 0.1 eV lower in 11 of 46 repeated cases (by up to 1.33 eV). Those repeats were made without any deeper search. On halides, slabs with 1.5 to 2.1 times the atoms changed 12 cases' energies by 0.076 eV on average (2.1% of their mean size), and by at most 0.22. VASP, on the same structures and where it found the same total moments, changed 26 cases' energies by 0.035 eV on average (1.3% of their mean size), and by at most 0.18. A finer k-mesh changed 24 cases' energies by 0.007 eV on average (0.2% of their mean size), and by at most 0.08.", "With two or more ligands on the atom, one search alone can miss a far lower form. ", "Molecules and crystals passed our check of the changes between like cases, against measured or tabulated enthalpies, which include the vibrations that these energies lack. r²SCAN+rVV10's mean errors, with their shares of the enthalpies' mean size, were 0.17 eV (5%) for 19 sublimations of halides, 0.10 eV (9%) for 13 gaseous dimers and adducts, 0.31 eV (33%) for 9 gas reactions that each exchange two to four F for Cl (half of it from InF₃ alone) and 0.33 eV (35%) for 4 reactions that form gaseous acetylacetonates. In the first two groups its values mostly lie above the enthalpies. On r²SCAN+rVV10's structures the four shares were 4, 8, 50 and 52% in HSE06-D3(BJ); 11, 10, 39 and 46% in rev-vdW-DF2; 43, 42, 41 and 53% in RPBE; 4, 5, 35 and 24% in ωB97M-V.", "Energies are electronic ones, extrapolated to no smearing, with no zero-point, thermal or entropy terms and no spin–orbit coupling. They hold for this slab and coverage, and the slab's size wasn't varied for this case.", "These are differences between minima. No barrier was calculated, nor any decomposition of the ligands, and each gas is the one written molecule, though some would condense or form larger ones."], "values": [{"quantity": "energy to take up the last ligand from its acid", "definition": "[the starting surface] + C₂H₆ → [the surface with 1 C₂H₅ on its Zn atom and 1 F fewer] + HF", "eV": {"r²SCAN+rVV10": 2.14, "HSE06-D3(BJ)": 2.09, "rev-vdW-DF2": 1.99, "RPBE": 2.42, "ωB97M-V": 2.14}, "agreement": "The 4 methods with dispersion agree on the sign, and span 0.15 eV, or 7% of r²SCAN+rVV10's value. RPBE, without dispersion, has the same sign as r²SCAN+rVV10."}, {"quantity": "energy for the atom to leave with its ligands", "definition": "[the surface with 1 C₂H₅ on its Zn atom and 1 F fewer] → [the surface without its Zn atom and 2 F] + ZnF(C₂H₅)", "eV": {"r²SCAN+rVV10": 2.61, "HSE06-D3(BJ)": 2.15, "rev-vdW-DF2": 1.74, "RPBE": 0.08, "ωB97M-V": 2.42}, "agreement": "The 4 methods with dispersion agree on the sign, and span 0.87 eV, or 33% of r²SCAN+rVV10's value. RPBE, without dispersion, has the same sign as r²SCAN+rVV10."}, {"quantity": "energy for the atom to leave as its plain halide", "definition": "[the starting surface] → [the surface without its Zn atom and 2 F] + ZnF₂", "eV": {"r²SCAN+rVV10": 4.03, "HSE06-D3(BJ)": 3.59, "rev-vdW-DF2": 3.09, "RPBE": 1.83, "ωB97M-V": 3.85}, "agreement": "The 4 methods with dispersion agree on the sign, and span 0.94 eV, or 23% of r²SCAN+rVV10's value. RPBE, without dispersion, has the same sign as r²SCAN+rVV10."}, {"quantity": "energy of the whole removal from this site", "definition": "[the starting surface] + C₂H₆ → [the surface without its Zn atom and 2 F] + ZnF(C₂H₅) + HF", "eV": {"r²SCAN+rVV10": 4.74, "HSE06-D3(BJ)": 4.24, "rev-vdW-DF2": 3.73, "RPBE": 2.5, "ωB97M-V": 4.55}, "agreement": "The 4 methods with dispersion agree on the sign, and span 1.01 eV, or 21% of r²SCAN+rVV10's value. RPBE, without dispersion, has the same sign as r²SCAN+rVV10."}, {"quantity": "energy of the vacancy's healing", "definition": "[the surface without its Zn atom and 2 F] → [the surface without its Zn atom and 2 F, with its other metal atoms free to change sites]", "eV": {"HSE06-D3(BJ)": -0.65, "rev-vdW-DF2": -0.64, "RPBE": -0.57, "ωB97M-V": -0.68}}, {"quantity": "energy of the whole removal from the bulk crystal", "definition": "[one Zn atom's share of the bulk crystal] + C₂H₆ → ZnF(C₂H₅) + HF", "eV": {"r²SCAN+rVV10": 3.57, "HSE06-D3(BJ)": 3.23, "rev-vdW-DF2": 2.8, "RPBE": 1.95, "ωB97M-V": 3.43}, "agreement": "The 4 methods with dispersion agree on the sign, and span 0.77 eV, or 22% of r²SCAN+rVV10's value. RPBE, without dispersion, has the same sign as r²SCAN+rVV10."}, {"quantity": "energy to take up the last ligand from another reagent", "definition": "[the starting surface] + Zn(C₂H₅)₂ → [the surface with 1 C₂H₅ on its Zn atom and 1 F fewer] + ZnF(C₂H₅)", "eV": {"r²SCAN+rVV10": 0.82, "HSE06-D3(BJ)": 0.87, "rev-vdW-DF2": 0.72, "RPBE": 1.14, "ωB97M-V": 0.88}, "agreement": "The 4 methods with dispersion agree on the sign, and span 0.16 eV, or 20% of r²SCAN+rVV10's value. RPBE, without dispersion, has the same sign as r²SCAN+rVV10."}, {"quantity": "energy of the whole removal from this site by that reagent", "definition": "[the starting surface] + Zn(C₂H₅)₂ → [the surface without its Zn atom and 2 F] + 2 ZnF(C₂H₅)", "eV": {"r²SCAN+rVV10": 3.42, "HSE06-D3(BJ)": 3.03, "rev-vdW-DF2": 2.46, "RPBE": 1.22, "ωB97M-V": 3.29}, "agreement": "The 4 methods with dispersion agree on the sign, and span 0.96 eV, or 28% of r²SCAN+rVV10's value. RPBE, without dispersion, has the same sign as r²SCAN+rVV10."}], "notes": ["In the search for the surface with 1 C₂H₅ on its Zn atom and 1 F fewer, the learned potential met a form 0.64 eV below its own lowest, in which a ligand broke up or bonded to another atom than a metal's, and which DFT didn't calculate. That form was passed over, so the state may be metastable.", "The energies of leaving and removal are to the vacancy at the atom's own site. Adding the energy of healing gives them once its neighbours have moved."], "states": {"about": "All of these are r²SCAN+rVV10's, unless a key names another method. An atom's number is its place in the cell, and a bonded neighbour is any atom within about 1.3 times the sum of the covalent radii. A slab's gap and edges are those of the whole thin slab at its k-points, surface states and underside included, so they aren't the material's own. Where a molecule has no bound empty level, its LUMO is a state of its box. The dipole is the whole cell's, and is positive where its positive end is on top. Numbers differ from state to state. Positions are those of the reacting atom, its ligands and their bonded neighbours, or of the atoms around a vacancy, with the vacuum along +z.", "each": [{"state": "the starting surface", "formula": "Zn₄₈F₉₆", "bonded_neighbours_Å": {"Zn43": "F87 1.96, F100 2.00, F120 2.00, F97 2.00, F123 2.00"}, "bonds_that_tie_it_to_the_surface_Å": {"Zn43": [1.96, 2.0, 2.0, 2.0, 2.0]}, "bader_charges_e": {"Zn43": 1.52}, "gap_eV": {"r²SCAN+rVV10": 3.79, "HSE06-D3(BJ)": 5.55}, "band_edges_from_the_vacuum_eV": {"r²SCAN+rVV10": {"highest_filled": -8.34, "lowest_empty": -4.55}, "HSE06-D3(BJ)": {"highest_filled": -9.63, "lowest_empty": -4.08}}, "dipole_e_Å": -0.05, "positions_Å": "Zn43 9.98 6.24 13.81; F87 9.83 6.24 11.85; F97 11.22 4.68 13.87; F100 11.22 7.80 13.88; F120 8.77 4.68 14.12; F123 8.77 7.80 14.12"}, {"state": "the surface with 1 C₂H₅ on its Zn atom and 1 F fewer", "formula": "Zn₄₈C₂H₅F₉₅", "other_starts_relaxed_by_dft_lie_higher_by_eV": [0.02, 0.03, 0.08], "bonded_neighbours_Å": {"Zn43": "C144 1.97, F122 2.10, F119 2.16, F87 2.17, F99 2.23, F97 2.31"}, "bonds_that_tie_it_to_the_surface_Å": {"Zn43": [2.1, 2.16, 2.17, 2.23, 2.31]}, "ligands'_bonds_to_metal_atoms_Å": ["C₂H₅: C144–Zn43 1.97"], "rise_from_its_starting_place_Å": 0.36, "bader_charges_e": {"Zn43": 1.21, "C144": -0.27, "sum over the ligands": -0.34}, "gap_eV": {"r²SCAN+rVV10": 1.88, "HSE06-D3(BJ)": 2.91}, "band_edges_from_the_vacuum_eV": {"r²SCAN+rVV10": {"highest_filled": -6.2, "lowest_empty": -4.32}, "HSE06-D3(BJ)": {"highest_filled": -6.78, "lowest_empty": -3.87}}, "dipole_e_Å": 0.19, "positions_Å": "Zn43 9.94 6.21 14.17; F87 9.91 6.29 12.00; F97 11.35 4.52 13.50; F99 11.31 7.93 13.83; F119 8.64 4.58 13.61; F122 8.72 7.92 13.95; C144 10.20 5.64 16.04; C145 10.03 4.13 16.25; H146 9.46 6.16 16.65; H147 11.18 5.95 16.41; H148 9.04 3.77 15.94; H149 10.12 3.82 17.29; H150 10.85 3.56 15.76"}, {"state": "C₂H₆", "formula": "C₂H₆", "bonded_neighbours_Å": {"H1": "C2 1.09"}, "bader_charges_e": {"H1": -0.02, "C2": 0.06}}, {"state": "HF", "formula": "HF", "bonded_neighbours_Å": {"H1": "F2 0.92"}, "bader_charges_e": {"H1": 0.72, "F2": -0.72}}, {"state": "the surface without its Zn atom and 2 F", "formula": "Zn₄₇F₉₄", "other_starts_relaxed_by_dft_lie_higher_by_eV": [0.1, 0.11], "bonded_neighbours_Å": {"F86": "Zn15 1.92, Zn17 1.93", "F96": "Zn42 1.90, Zn22 1.92", "F99": "Zn24 1.90, Zn43 1.91", "F119": "Zn42 1.91, Zn36 1.92", "Zn43": "F128 1.88, F99 1.91, F90 1.99, F124 2.08, F102 2.10", "Zn36": "F131 1.91, F119 1.92, F121 1.96, F118 2.06, F120 2.14", "Zn38": "F128 1.93, F132 1.93, F131 1.95, F123 2.15, F122 2.17, F121 2.22", "Zn22": "F127 1.92, F96 1.92, F97 1.97, F94 2.00, F95 2.18"}, "gap_eV": {"r²SCAN+rVV10": 3.79, "HSE06-D3(BJ)": 5.56}, "dipole_e_Å": 0.13, "positions_Å": "Zn22 13.20 4.50 13.74; Zn36 6.74 4.86 13.82; Zn38 6.72 7.88 14.09; Zn43 10.00 9.27 13.84; F86 9.79 6.23 11.87; F96 11.29 4.52 13.95; F99 11.41 7.98 13.91; F119 8.34 4.06 14.52"}, {"state": "ZnF(C₂H₅)", "formula": "ZnC₂H₅F", "bonded_neighbours_Å": {"Zn1": "F2 1.74, C3 1.90"}, "bader_charges_e": {"Zn1": 0.99, "F2": -0.72, "C3": -0.27}, "homo_lumo_gap_eV": {"r²SCAN+rVV10": 6.22, "HSE06-D3(BJ)": 6.74}, "positions_Å": "Zn1 7.99 8.64 7.79; F2 6.54 9.31 7.13; C3 9.59 7.90 8.52; C4 10.61 7.45 7.47; H5 9.30 7.06 9.16; H6 10.03 8.66 9.18; H7 10.21 6.67 6.82; H8 11.50 7.04 7.95; H9 10.94 8.27 6.83"}, {"state": "ZnF₂", "formula": "ZnF₂", "bonded_neighbours_Å": {"Zn1": "F3 1.71, F2 1.71"}, "bader_charges_e": {"Zn1": 1.36, "F3": -0.68}}, {"state": "the surface without its Zn atom and 2 F, with its other metal atoms free to change sites", "formula": "Zn₄₇F₉₄", "other_starts_relaxed_by_dft_lie_higher_by_eV": [0.11], "bonded_neighbours_Å": {"Zn38": "F122 1.93, F86 1.97, F96 2.01, F120 2.03, F131 2.03", "F86": "Zn38 1.97, Zn15 2.03, Zn17 2.03", "F96": "Zn42 1.98, Zn38 2.01, Zn22 2.12", "F120": "Zn24 2.03, Zn43 2.03, Zn38 2.03", "Zn43": "F122 1.93, F90 1.97, F101 2.01, F120 2.03, F123 2.03", "Zn42": "F82 1.96, F96 1.98, F115 2.00, F93 2.01, F131 2.02", "Zn24": "F128 1.94, F127 1.94, F120 2.03, F98 2.03, F99 2.14, F97 2.14", "Zn36": "F119 1.88, F130 1.91, F117 2.01, F118 2.07, F131 2.07"}, "gap_eV": {"r²SCAN+rVV10": 3.79, "HSE06-D3(BJ)": 5.55}, "dipole_e_Å": 0.3}, {"state": "Zn(C₂H₅)₂", "formula": "ZnC₄H₁₀", "bonded_neighbours_Å": {"Zn1": "C2 1.93, C9 1.93"}, "bader_charges_e": {"Zn1": 0.78, "C9": -0.31}}]}, "run_times": ["r²SCAN+rVV10 relaxation in our DFT code, with the learned potential PET-MAD choosing the steps, 10 runs (141 to 150 atoms): 34 to 440 s each on 16 vCPUs (AMD EPYC, Intel Xeon).", "r²SCAN+rVV10 single point in our DFT code, with a search for lower electronic states, 10 runs (141 to 150 atoms): 64 to 313 s each on 16 vCPUs (AMD EPYC, Intel Xeon).", "search for low forms with the learned potential PET-MAD and D3(BJ), 4 runs (141 to 150 atoms): 2,069 to 4,785 s each on 16 vCPUs (AMD EPYC, Intel Xeon).", "search for low forms with the learned potential PET-MAD and D3(BJ), 2 runs (141 to 144 atoms): 1,988 to 2,667 s each on 32 vCPUs (AMD EPYC, Intel Xeon).", "rev-vdW-DF2 single point in our DFT code, with a search for lower electronic states, 4 runs (141 to 150 atoms): 45 to 257 s each on 16 vCPUs (AMD EPYC, Intel Xeon).", "RPBE single point in our DFT code, with a search for lower electronic states, 4 runs (141 to 150 atoms): 33 to 116 s each on 16 vCPUs (AMD EPYC, Intel Xeon).", "HSE06-D3(BJ) single point in our DFT code, with a search for lower electronic states, 2 runs (141 to 144 atoms): 16 to 18 s each on one H200.", "ωB97M-V single point in our DFT code, with a search for lower electronic states, 2 runs (141 to 144 atoms): 42 to 44 s each on one H200.", "HSE06-D3(BJ) single point in our DFT code, with a search for lower electronic states (150 atoms): 577 s on 16 vCPUs (AMD EPYC).", "ωB97M-V single point in our DFT code, with a search for lower electronic states (150 atoms): 2,278 s on 16 vCPUs (Intel Xeon).", "search for a molecule's low forms with the learned potential OrbMol-v2, 5 runs (2 to 15 atoms): 10 to 43 s each on 8 vCPUs (AMD EPYC, Intel Xeon).", "r²SCAN+rVV10 relaxation of a molecule in our DFT code, with the learned potential OrbMol-v2 choosing the steps, 5 runs (2 to 15 atoms): 12 to 21 s each on 16 vCPUs (AMD EPYC).", "r²SCAN+rVV10 single point of a molecule in our DFT code, with a search for lower electronic states, 5 runs (2 to 15 atoms): 30 to 51 s each on 8 vCPUs (AMD EPYC).", "rev-vdW-DF2 single point of a molecule in our DFT code, with a search for lower electronic states, 5 runs (2 to 15 atoms): 16 to 36 s each on 8 vCPUs (AMD EPYC).", "RPBE single point of a molecule in our DFT code, with a search for lower electronic states, 5 runs (2 to 15 atoms): 9 to 18 s each on 8 vCPUs (AMD EPYC).", "HSE06-D3(BJ) single point of a molecule in our DFT code, with a search for lower electronic states, 3 runs (2 to 8 atoms): 19 to 24 s each on 8 vCPUs (AMD EPYC).", "ωB97M-V single point of a molecule in our DFT code, with a search for lower electronic states, 3 runs (2 to 8 atoms): 60 to 66 s each on 8 vCPUs (AMD EPYC).", "ωB97M-V single point in our DFT code, with a search for lower electronic states (141 atoms): 42 s on one H100.", "HSE06-D3(BJ) single point of a molecule in our DFT code, with a search for lower electronic states, 2 runs (9 to 15 atoms): 10 to 13 s each on one H200.", "ωB97M-V single point of a molecule in our DFT code, with a search for lower electronic states, 2 runs (9 to 15 atoms): 15 to 20 s each on one H200.", "HSE06-D3(BJ) single point in our DFT code, with a search for lower electronic states (141 atoms): 18 s on one H100.", "r²SCAN+rVV10 single point of the bulk crystal in our DFT code, with a search for lower electronic states (6 atoms): 3 s on 16 vCPUs (AMD EPYC).", "rev-vdW-DF2 single point of the bulk crystal in our DFT code, with a search for lower electronic states (6 atoms): 4 s on 16 vCPUs (AMD EPYC).", "RPBE single point of the bulk crystal in our DFT code, with a search for lower electronic states (6 atoms): 3 s on 16 vCPUs (AMD EPYC).", "HSE06-D3(BJ) single point of the bulk crystal in our DFT code, with a search for lower electronic states (6 atoms): 47 s on 16 vCPUs (AMD EPYC).", "ωB97M-V single point of the bulk crystal in our DFT code, with a search for lower electronic states (6 atoms): 15 s on one H200."]}